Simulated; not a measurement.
{"formula": "BaGa2TiO6", "space_group": "C2/c", "property": "refractive index and optical absorption", "method": {"name": "r²SCAN by independent particles, moved to HSE06's gap, without excitons, local fields, phonons or spin–orbit coupling", "program": "dft", "known_error": "In our tests on 54 crystals with direct gaps over 1.2 eV, it missed the refractive index measured below the gap by 3% on average, while Abbe numbers were about a quarter too high, and absorption near the edge was often only half the measured."}, "notes": ["The onsets share the error of HSE06's gap. In our tests on 35 oxides of early transition metals to which it gave over 4 eV, HSE06's gap was always wider than the measured one, mostly an edge of absorption, by 1.0 eV on average.", "The remaining notes are on the crystal's structure and ground state.", "In a wide-gap oxide of Ti, V, Nb, Ta, Mo or W, the gap in r²SCAN is typically 0 to 15% below the measured edge of absorption, by our tests."], "structure": {"cell": {"a": 11.454, "b": 9.607, "c": 6.612, "beta": 120.86}, "sites": [["Ba", "4e", 0, 0.1937, 0.25], ["Ga", "8f", 0.2049, 0.4463, 0.1604], ["Ti", "4e", 0, 0.8104, 0.25], ["O", "8f", 0.106, 0.2878, 0.0109], ["O", "8f", 0.1075, 0.0823, 0.6868], ["O", "8f", 0.1755, 0.4382, 0.4147]], "relaxed_in": "r²SCAN", "starting_structure": "a calculated one from the Alexandria database"}, "values": {"refractive_index_at_long_wavelengths": 1.81, "electronic_permittivity": 3.27, "refractive_index_at_589_nm": 1.84, "refractive_index_at_589_nm_by_polarisation": {"along b": 1.8, "perpendicular to the bc plane": 1.81, "along c": 1.9}, "birefringence_at_long_wavelengths": 0.097, "birefringence_at_589_nm": 0.103, "abbe_number": 37, "onset_of_direct_absorption_at_1_per_μm_eV": 5.02, "onset_above_band_gap_eV": 0.24, "onset_of_direct_absorption_at_10_per_μm_eV": 5.82, "direct_absorption_at_589_nm_per_μm": 0, "efficiency_of_an_ideal_solar_cell_0.5_μm_thick_by_direct_absorption_percent": 0.0}, "ground_state": {"method": "r²SCAN", "program": "dft", "energy_above_hull_meV_per_atom": 132, "magnetic_order": "none"}, "notes_on_the_results": {"notes": ["Every transition is moved up by 1.15 eV, which makes the least direct gap 4.90 eV, as in HSE06. The band gap in HSE06 is 4.78 eV, and without phonons nothing is absorbed between the two.", "The transition across r²SCAN's least direct gap, at Γ, is weak: its Kane energy 2|p|²/m is 0.51 eV, as a mean over polarisations. That is summed over the 2 transitions within about 0.03 eV of the lowest. The first transition at that point whose mean Kane energy is 1 eV or more lies 1.52 eV higher.", "Some polarisation reaches 1 per μm at 4.91 eV, and at 5.46 eV all of them do, a spread of 0.55 eV. The first polarisation lies at 44° from a and the last at 9° from c, 86° apart.", "Up to 12 eV, the mean ε₂, smoothed by 0.1 eV, has peaks of 3.0 at 6.5 eV, 3.8 at 7.5 eV, 3.7 at 8.4 eV and 3.6 at 9.7 eV."]}, "run_times": {"this_property": ["HSE06 single point with band energies (20 atoms, 18 k-points, bands at 4 k-points): 17 s on 16 vCPUs (AMD EPYC).", "r²SCAN single point with independent-particle optics (20 atoms, 60 k-points, 30-point k-mesh for the optics, 169 bands, k·p interpolation between the k-points): 91 s on 4 vCPUs (AMD EPYC).", "r²SCAN single point with independent-particle optics (20 atoms, 60 k-points, 1 k-point for the optics, 57 empty bands): 37 s on 4 vCPUs (AMD EPYC).", "Together these used 13 vCPU-minutes."]}}